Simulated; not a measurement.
{"material": "amorphous SiO₂/largely crystalline HfO₂ with an oxide layer of 50% Li and 50% Sc", "family": "dipole layers between amorphous silica and largely crystalline hafnia", "design": {"dopant": "Sc", "codopant": "Li", "share": 50}, "added_cations_1e14_per_cm2": {"Li": 3.63, "Sc": 3.63}, "method": "Learned potentials made this structure. NEP89 quenched the two films, and PET-MAD relaxed them, and then, with every mass set to 25 u, melted the middle of the stack at 5000 K, held it at 3200 K for 4.5 ps, cooled it to 1400 K in 9 ps and then to 100 K, and relaxed it. r²SCAN at 500 eV (PAW, Γ point, dipole correction) then relaxed it for up to 12 steps, towards 0.12 eV/Å. Atoms tagged 0 stayed where the potentials put them, and those tagged 2 moved as one body. The undoped stacks' and crystalline oxides' values were calculated beforehand in the DFT code, with the same PAW files. A threshold shift is the vacuum step of a blank, which is the same stack with a layer of HfO₂, less this stack's.", "check_against_measurements": "This method missed its check: for six elements, differences between mean shifts were 0.32 V off, where 0.25 was allowed and predicting no change gives 0.44. That supports a large change's direction, and not its size. The other quantities are unchecked. No measured shift was compared for Li. Measured with Sc alone, in other stacks: −0.05 V for a whole film of its oxide, with fixed charge taken out (Adachi et al., ECS Transactions 11(4), 157, 2007).", "limits": "There is no silicon channel, gate metal or fixed charge, and the layer was put at the interface by hand. The potentials have no explicit long-range electrostatics. PET-MAD's energies favour large dipoles more than r²SCAN's do, so it probably exaggerates differences between layers. The slab's free faces can set its gap. The melt's height is fixed by an assumed volume for each oxide, which the added thickness mostly repeats.", "note": "This is one small glass. Its step scatters from glass to glass by 0.6 to 1.2 V, depending on the layer, so only the mean of many is a prediction. A state's shares are as the DFT code divides it among the atoms, and another division would give other shares.", "zero_of_the_shifts": "The blank only adds HfO₂ to HfO₂, which should shift nothing, yet its vacuum step lies 0.26 ± 0.05 V from that of the stack with no layer, for an unknown cause. So the zero of these shifts is unsure by about that much, and those from the blank were mostly more negative than the measured ones.", "threshold_shift_of_all_cells_V": {"mean": -0.654, "standard_error": 0.082, "cells": 128, "mean_from_the_stack_with_no_layer": -0.389}, "r2SCAN": {"vacuum_step_hafnia_less_silica_eV": -2.223, "slab_gap_eV": 1.517, "highest_filled_state_shares": {"O": 0.93, "Si": 0.07, "Hf": 0.0, "Li": 0.0, "Sc": 0.0}, "lowest_empty_state_shares": {"O": 0.39, "Si": 0.0, "Hf": 0.59, "Li": 0.01, "Sc": 0.01}, "threshold_shift_V": 0.639, "largest_force_left_eV_per_angstrom": 0.098, "dopants": {"Li": {"effective_coordination_number": 2.66, "oxygen_bond_angstrom": 2.011, "share_of_its_oxygens_on_Si": 0.18, "share_of_its_oxygens_on_Hf": 0.82}, "Sc": {"effective_coordination_number": 5.05, "oxygen_bond_angstrom": 2.072, "share_of_its_oxygens_on_Si": 0.43, "share_of_its_oxygens_on_Hf": 0.71}}, "Si_O_Si_bridges": 42, "oxygens_on_one_Si": 12, "O_O_bonds": 0}, "structure_from_the_learned_potentials": {"cell_angstrom": [10.5, 10.5, 28.0], "elements": "O O Si O O O O Si O O O Si O O O Si O Si Si O O O O O O O Si O Si Si O O O Si O O Si O Si O Si O O O O Si O O Si O Si O O O O Si O O Si O O Si Si O O Si Si O Si Si O O O Hf O Hf O Hf Hf Hf Hf Hf O O O O O Hf O O O O O O O Hf O Hf O Hf O Hf O O Hf O Hf O Hf O O O Hf O O O O Hf O O O O O Hf O Hf Hf O O O Hf O Hf O O O O Hf O Hf O O O O O Li Li O O Sc Li O Li Sc O Sc O Sc O O", "tags": "0111011001111001111101001101100101010000011001100000110001111011000011011112221212222212111212112221222111221211112221221212112112111111222221211111111111111111", "positions_angstrom": [[8.967, 6.445, 8.259], [0.453, 10.483, 14.182], [2.257, 2.726, 11.624], [5.064, 6.627, 9.914], [9.405, 0.626, 8.145], [7.706, 5.4, 12.131], [9.414, 4.738, 10.408], [9.169, 3.607, 6.39], [5.308, 5.463, 5.431], [5.05, 0.35, 16.486], [8.227, 8.038, 12.92], [7.62, 6.983, 11.884], [3.493, 7.631, 11.71], [7.286, 8.563, 8.023], [1.901, 3.538, 7.672], [1.7, 0.482, 13.268], [8.527, 0.334, 10.634], [2.021, 4.342, 9.051], [9.774, 10.441, 9.59], [2.904, 9.385, 9.762], [4.008, 9.13, 7.512], [3.605, 4.728, 9.23], [6.119, 5.39, 7.864], [0.86, 5.498, 8.932], [4.71, 10.098, 11.439], [7.833, 5.272, 15.014], [3.455, 10.267, 8.507], [5.347, 6.598, 16.342], [3.31, 9.238, 11.286], [6.698, 5.622, 6.312], [3.082, 10.198, 5.35], [0.674, 0.305, 10.166], [2.336, 0.606, 7.683], [7.664, 1.29, 11.588], [7.866, 4.524, 5.965], [1.242, 1.67, 12.29], [9.377, 0.523, 6.518], [7.292, 7.122, 5.956], [1.704, 3.716, 6.069], [3.676, 7.601, 5.216], [1.979, 0.696, 6.089], [2.208, 9.61, 12.432], [6.007, 7.363, 12.177], [3.804, 6.419, 7.396], [4.608, 0.813, 9.03], [3.677, 4.632, 13.552], [6.264, 1.68, 10.843], [8.884, 2.026, 6.066], [8.414, 7.812, 8.933], [9.402, 3.874, 7.975], [4.685, 5.792, 8.587], [0.396, 0.261, 5.941], [1.64, 3.432, 10.324], [2.532, 3.818, 12.783], [2.661, 4.949, 5.506], [9.754, 5.168, 8.88], [0.123, 4.007, 5.708], [9.84, 4.332, 13.142], [7.144, 3.464, 17.968], [4.593, 5.179, 12.257], [7.784, 7.34, 10.34], [7.172, 8.71, 6.389], [8.866, 4.269, 11.856], [3.655, 1.995, 11.222], [8.358, 9.813, 6.02], [4.127, 9.036, 5.895], [3.829, 6.07, 5.813], [2.122, 2.226, 5.513], [4.758, 6.577, 11.489], [4.823, 1.074, 10.622], [5.762, 9.239, 5.723], [9.608, 8.818, 9.278], [2.206, 5.631, 16.876], [9.258, 5.464, 18.435], [9.032, 0.07, 17.016], [3.958, 9.781, 21.249], [0.456, 5.9, 22.729], [2.205, 1.945, 22.352], [4.762, 8.671, 16.045], [7.453, 4.537, 21.259], [2.014, 9.817, 18.155], [2.206, 7.197, 22.357], [9.196, 5.948, 20.777], [7.458, 8.345, 22.784], [9.194, 0.697, 20.766], [0.456, 8.343, 22.78], [3.9, 5.258, 18.817], [0.455, 4.534, 21.254], [6.721, 8.657, 15.212], [3.101, 3.114, 17.303], [7.112, 1.9, 18.428], [5.708, 8.667, 20.968], [4.231, 3.726, 14.833], [2.205, 5.946, 20.774], [10.306, 5.266, 16.475], [0.819, 7.209, 16.018], [7.453, 3.092, 22.782], [7.455, 9.783, 21.249], [9.202, 3.421, 20.965], [9.322, 8.725, 17.899], [9.205, 8.667, 20.965], [0.454, 9.782, 21.25], [7.45, 0.65, 22.723], [0.136, 7.106, 18.372], [7.431, 6.908, 15.928], [0.593, 4.638, 19.075], [9.201, 1.947, 22.351], [5.704, 3.421, 20.968], [0.042, 0.938, 15.927], [5.707, 5.949, 20.775], [5.644, 8.729, 17.907], [2.915, 8.077, 18.406], [1.179, 3.638, 17.258], [2.114, 0.703, 16.723], [3.957, 0.647, 22.722], [2.207, 3.418, 20.962], [0.456, 3.09, 22.774], [9.368, 3.96, 15.032], [5.703, 0.698, 20.764], [3.956, 8.342, 22.779], [8.578, 3.791, 17.254], [2.206, 8.668, 20.965], [7.71, 9.87, 19.097], [5.707, 7.196, 22.362], [0.763, 2.913, 15.486], [2.204, 6.342, 18.792], [5.703, 1.943, 22.352], [0.811, 7.447, 14.122], [0.622, 9.126, 16.799], [0.447, 0.65, 22.722], [5.782, 0.092, 18.42], [7.461, 4.54, 19.182], [4.231, 4.905, 16.678], [7.965, 6.976, 17.957], [5.842, 3.824, 17.141], [2.802, 8.174, 15.816], [7.452, 5.9, 22.739], [9.204, 7.198, 22.361], [3.952, 3.09, 22.781], [3.956, 4.534, 21.256], [2.203, 0.695, 20.769], [0.177, 2.02, 17.969], [3.955, 5.9, 22.731], [0.239, 9.88, 19.147], [9.265, 7.821, 15.99], [9.874, 8.603, 13.68], [5.75, 7.036, 19.006], [4.537, 8.908, 14.016], [7.234, 0.489, 12.961], [6.391, 9.161, 13.274], [7.525, 1.056, 14.705], [2.966, 0.976, 14.122], [2.945, 1.854, 19.325], [9.042, 1.126, 18.759], [8.314, 2.747, 11.853], [3.623, 1.698, 15.774], [3.259, 5.976, 14.311], [2.749, 7.853, 13.819], [3.85, 0.052, 19.054], [8.946, 2.017, 15.144]]}, "structure_after_r2SCAN": {"cell_angstrom": [10.5, 10.5, 28.0], "elements": "O O Si O O O O Si O O O Si O O O Si O Si Si O O O O O O O Si O Si Si O O O Si O O Si O Si O Si O O O O Si O O Si O Si O O O O Si O O Si O O Si Si O O Si Si O Si Si O O O Hf O Hf O Hf Hf Hf Hf Hf O O O O O Hf O O O O O O O Hf O Hf O Hf O Hf O O Hf O Hf O Hf O O O Hf O O O O Hf O O O O O Hf O Hf Hf O O O Hf O Hf O O O O Hf O Hf O O O O O Li Li O O Sc Li O Li Sc O Sc O Sc O O", "tags": "0111011001111001111101001101100101010000011001100000110001111011000011011112221212222212111212112221222111221211112221221212112112111111222221211111111111111111", "positions_angstrom": [[8.967, 6.445, 8.259], [0.487, 10.787, 14.255], [2.327, 2.864, 11.64], [5.025, 6.704, 9.878], [9.405, 0.626, 8.145], [7.634, 5.485, 12.136], [9.387, 4.822, 10.412], [9.169, 3.607, 6.39], [5.308, 5.463, 5.431], [5.055, 0.776, 16.47], [8.183, 8.119, 12.984], [7.592, 7.077, 11.908], [3.481, 7.766, 11.729], [7.286, 8.563, 8.023], [1.901, 3.538, 7.672], [1.758, 0.661, 13.32], [8.53, 0.396, 10.605], [2.029, 4.36, 9.038], [9.814, 10.452, 9.594], [2.915, 9.417, 9.78], [4.008, 9.13, 7.512], [3.618, 4.729, 9.23], [6.119, 5.39, 7.864], [0.86, 5.498, 8.932], [4.692, 10.233, 11.466], [7.896, 5.742, 15.051], [3.455, 10.267, 8.507], [5.378, 7.082, 16.315], [3.282, 9.377, 11.314], [6.698, 5.622, 6.312], [3.082, 10.198, 5.35], [0.68, 0.276, 10.228], [2.336, 0.606, 7.683], [7.696, 1.4, 11.518], [7.866, 4.524, 5.965], [1.318, 1.82, 12.313], [9.377, 0.523, 6.518], [7.292, 7.122, 5.956], [1.704, 3.716, 6.069], [3.676, 7.601, 5.216], [1.979, 0.696, 6.089], [2.235, 9.765, 12.507], [5.992, 7.533, 12.127], [3.804, 6.419, 7.396], [4.608, 0.813, 9.03], [3.763, 4.786, 13.547], [6.291, 1.775, 10.775], [8.884, 2.026, 6.066], [8.414, 7.812, 8.933], [9.402, 3.874, 7.975], [4.685, 5.792, 8.587], [0.396, 0.261, 5.941], [1.65, 3.518, 10.352], [2.599, 3.974, 12.804], [2.661, 4.949, 5.506], [9.754, 5.168, 8.88], [0.123, 4.007, 5.708], [9.806, 4.555, 13.128], [7.137, 3.998, 17.97], [4.613, 5.361, 12.253], [7.798, 7.392, 10.365], [7.172, 8.71, 6.389], [8.83, 4.387, 11.855], [3.725, 2.156, 11.207], [8.358, 9.813, 6.02], [4.127, 9.036, 5.895], [3.829, 6.07, 5.813], [2.122, 2.226, 5.513], [4.749, 6.742, 11.45], [4.841, 1.175, 10.594], [5.762, 9.239, 5.723], [9.601, 8.828, 9.269], [2.226, 6.116, 16.865], [9.29, 5.975, 18.39], [9.051, 0.585, 17.016], [3.978, 10.436, 21.243], [0.476, 6.555, 22.723], [2.225, 2.599, 22.347], [4.76, 9.106, 16.021], [7.473, 5.192, 21.253], [2.019, 10.37, 18.225], [2.226, 7.852, 22.351], [9.216, 6.602, 20.772], [7.478, 9.0, 22.778], [9.214, 1.351, 20.76], [0.476, 8.998, 22.774], [3.919, 5.762, 18.833], [0.475, 5.189, 21.249], [6.732, 9.163, 15.19], [3.136, 3.622, 17.235], [7.069, 2.433, 18.426], [5.729, 9.322, 20.963], [4.396, 3.913, 14.791], [2.225, 6.601, 20.768], [10.324, 5.73, 16.495], [0.833, 7.717, 16.065], [7.473, 3.747, 22.776], [7.475, 10.438, 21.244], [9.222, 4.076, 20.96], [9.337, 9.254, 17.911], [9.225, 9.322, 20.96], [0.474, 10.437, 21.245], [7.47, 1.305, 22.718], [0.148, 7.631, 18.332], [7.48, 7.42, 15.88], [0.626, 5.199, 19.073], [9.221, 2.601, 22.346], [5.724, 4.075, 20.962], [0.089, 1.374, 15.918], [5.727, 6.604, 20.77], [5.674, 9.191, 17.891], [2.897, 8.615, 18.343], [1.202, 4.134, 17.254], [2.152, 1.199, 16.764], [3.977, 1.302, 22.716], [2.227, 4.072, 20.957], [0.476, 3.745, 22.769], [9.379, 4.369, 15.044], [5.723, 1.352, 20.758], [3.976, 8.996, 22.774], [8.612, 4.221, 17.289], [2.226, 9.322, 20.959], [7.74, 10.434, 19.093], [5.727, 7.851, 22.356], [0.784, 3.376, 15.497], [2.269, 6.844, 18.765], [5.724, 2.598, 22.346], [0.845, 7.666, 14.149], [0.66, 9.668, 16.834], [0.468, 1.304, 22.716], [5.806, 0.554, 18.378], [7.466, 5.106, 19.161], [4.227, 5.364, 16.514], [7.987, 7.493, 17.922], [5.872, 4.403, 17.111], [2.798, 8.534, 15.752], [7.472, 6.555, 22.734], [9.224, 7.852, 22.356], [3.972, 3.744, 22.776], [3.976, 5.188, 21.25], [2.223, 1.349, 20.764], [0.23, 2.523, 17.978], [3.976, 6.554, 22.725], [0.222, 10.446, 19.16], [9.299, 8.35, 15.974], [9.878, 8.786, 13.601], [5.88, 7.456, 18.874], [4.561, 9.044, 13.984], [7.265, 0.654, 12.921], [6.381, 9.367, 13.203], [7.646, 1.319, 14.606], [3.031, 1.16, 14.166], [3.087, 2.458, 19.206], [9.044, 1.698, 18.72], [8.33, 2.855, 11.845], [3.662, 2.096, 15.735], [3.393, 6.093, 14.442], [2.801, 7.988, 13.836], [3.89, 0.576, 19.065], [8.971, 2.429, 15.13]]}, "run_times": ["melt and quench of 2 cells with the learned potential PET-MAD, 64 runs (160 atoms): 2,253 to 5,041 s each on 4 vCPUs (AMD EPYC, Intel Xeon).", "r²SCAN relaxation, 128 runs (160 atoms): 98 to 742 s each on 16 vCPUs (AMD EPYC, Intel Xeon).", "HSE06 single point, 4 runs (160 atoms): 437 to 565 s each on 16 vCPUs (AMD EPYC)."]}